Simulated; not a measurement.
{"formula": "Gd2Ti2O5S2", "space_group": "I4/mmm", "property": "magnetic ordering temperature, exchange couplings and magnons", "method": {"name": "r²SCAN fit to collinear orders' energies, with a classical Monte Carlo", "program": "The DFT code and UppASD 6.0.2", "known_error": "Our tests had too few crystals with such spins to give its error."}, "notes": ["These values belong to the calculated collinear order, which may well not be the real one, and another order would have others.", "The couplings are from the energies of collinear orders, with the relaxed crystal held. 11 runs were made, in cells of up to 22 atoms. The k-meshes have 36 to 49 points.", "The model leaves out anisotropy, which can hold a collinear order against a small gain.", "The Curie–Weiss temperature is much rougher than an ordering temperature, and can have the wrong sign where couplings compete.", "A coupling's neighbours are the number of such pairs that an atom of its first site has, on average.", "With the same couplings, quantum spins S would have mean-field and Curie–Weiss temperatures (S + 1)/S times as large as these classical ones.", "The model leaves out the spins' dipolar energy, which matters where they order at a few kelvin.", "The remaining notes are on the crystal's structure and ground state.", "The gap in r²SCAN is typically 20 to 30% too narrow, by our tests.", "r²SCAN can choose the wrong magnetic order, or give one to a crystal that really has none."], "caution": "Some of these results are doubtful; see the notes after them.", "structure": {"cell": {"a": 3.795, "c": 23.057}, "sites": [["Gd", "4e", 0, 0, 0.3339], ["Ti", "4e", 0, 0, 0.0779], ["O", "2a", 0, 0, 0], ["O", "8g", 0, 0.5, 0.098], ["S", "4e", 0, 0, 0.2041]], "relaxed_in": "r²SCAN", "starting_structure": "a calculated one, made by putting other elements into a structure from the Materials Project or the Crystallography Open Database and relaxing it with the learned potential PET-OMat"}, "values": {"neel_temperature_K": null, "mean_field_temperature_K": null, "curie_weiss_temperature_K": -8.6, "model_keeps_the_order": false, "magnon_bandwidth_meV": null, "mean_spins_with_what_they_induce_μB": {"Gd": 7.0}, "chief_couplings": [{"pair": "Gd–Gd", "distance_Å": 3.8, "neighbours": 4, "spins": "half opposed", "J_meV": -0.44}, {"pair": "Gd–Gd", "distance_Å": 4.71, "neighbours": 4, "spins": "half opposed", "J_meV": 0.33}, {"pair": "Gd–Gd", "distance_Å": 5.37, "neighbours": 4, "spins": "opposed", "J_meV": -0.45}]}, "ground_state": {"method": "r²SCAN", "program": "dft", "energy_above_hull_meV_per_atom": 0, "magnetic_order": "antiferromagnetic"}, "notes_on_the_results": {"notes": ["They are fitted to E = −Σ J e·e over pairs of unit vectors, so a positive J favours parallel spins. There are 4 couplings, out to 7.7 Å, which take in those of longer bonds. Of the couplings, 1 is too small to tell from none, and taken as none. The fit has no separate term for 2 bonds within that reach, the shortest at 7.14 Å, so their couplings are either missing or taken in by others. The model lacks a coupling between spins two steps apart along a row of neighbours, at 7.6 Å, which no order in a merely doubled cell can show. The fit misses the energies by 0.00 meV per spin, where those energies span 3.3 meV per spin.", "All of one atom's couplings add up to: Gd +1.79 meV. In such a sum each counts as positive where it favours this order. In the model, parallel spins lie 2.0 meV per spin above this order, with the structure held.", "Cooled in UppASD, the model ends in a spiral or canted state, 0.04 meV per spin below this order. That gain is 4.4% of the cooled state's energy. In that state the Gd–Gd pairs at 3.80 Å that are opposed in this order have a mean cosine of +0.51, and the Gd–Gd pairs at 3.80 Å that are parallel in this order have a mean cosine of −0.48.", "In a classical Monte Carlo (UppASD) the cooled state orders at 2.9 K, against 7.2 K in mean field. Since that state isn't the collinear order that was calculated, neither of its temperatures is given as a value. In one direction its order has next to no stiffness, since its layers or chains are hardly coupled or since couplings cancel, and a lone layer or chain of such spins never quite orders. So the Monte Carlo's figure is only an estimate: the temperature at which the order spreads across the finite sample that was simulated, or across one of its layers. Whether and where the real crystal orders would depend on its anisotropy and on quantum fluctuations, which are left out."]}, "run_times": {"this_property": ["r²SCAN single point, 3 runs (22 atoms, 36 k-points, spin-polarised): 7 to 13 s each on 16 vCPUs, summing to 30 s.", "r²SCAN single point, 8 runs (spin-polarised): from 18 s (11 atoms, 49 k-points) to 63 s (22 atoms, 36 k-points) on 4 vCPUs (Intel Xeon), summing to 5.6 min.", "UppASD, classical Heisenberg Monte Carlo temperature scan with the model's ground state (4 spins and 24 couplings per cell, supercells of some thousands of spins): 59 s on 16 vCPUs (AMD EPYC).", "Together these used 46 vCPU-minutes."]}}